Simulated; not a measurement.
{"material": "amorphous Nb₀.₉Ga₀.₁O₂.₄ on monolayer WS₂", "family": "amorphous insulators on monolayer channels", "design": {"channel": "WS2", "host": "Nb", "guest": "Ga", "share": 0.1, "nitrogen": 0}, "what": "one periodic stack of amorphous Nb₀.₉Ga₀.₁O₂.₄ and monolayer WS₂, with two interfaces", "formula": "Ga3Nb29W12H8O81S24", "method": "A stack is periodic, with one perfect trigonal prismatic sheet of 12 formula units between the two faces of a film of the insulator. The film was melted and quenched alone by the learned potential PET-MAD, with every mass set to 25 u, and four hydrogens on each face, which extra anions balance (two H₂O in an oxide). Restraints kept it within 21 Å, the anions apart, and each hydrogen on an anion near its face. That potential, with D3's dispersion, laid the sheet on the film and set the stack's height. Then r²SCAN+rVV10 relaxed its atoms for up to about eight steps at Γ, and r²SCAN at one other k-point lined up the sheet and the film's middle by the potentials at their atoms. The insulator's edges are medians over 6 cells of the glass alone, which PET-MAD quenched and r²SCAN relaxed. They are from PBE0 with 1/ε∞ of exact exchange, in one snapshot of PET-MAD's zero-point and 300 K vibrations. The sheet is cut from the 2H crystal, as r²SCAN+rVV10 relaxes that. Its edges are the free sheet's in HSE06, each moved as spin–orbit coupling moves r²SCAN's. The code is our DFT code, but for the crystal, the spin–orbit shifts and the glass's ε∞, which are VASP's.", "check_against_measurements": {"summary": "This method failed its check, against 20 barriers for holes by photoemission on MoS₂ and WS₂ of one or more layers. A change of insulator was 1.31 eV off (root mean square), where 0.5 was allowed and predicting no change gives 1.28. The values were 1.0 eV off, and the worst, one each of TiO₂ and ZnO, 2.5 eV. Three changes of channel on silica were 0.95 eV off, against 0.57. Six conduction edges by internal photoemission were from 0.4 eV too low to 1.4 eV too high. These figures are from before hydrogen was tethered to the anions in the melt. The channel's gap, which the barrier for electrons subtracts, is unchecked, as are the density, the permittivity and the bonds.", "properties": {}}, "caveats": ["The barriers rest on the dipoles of the film's faces, which the potential and the assumed amount of hydrogen set, and the standard errors leave that out. The potential feels no long-range field, and nothing keeps a film unpolarised. So a stack's barriers are for the film's middle, between faces whose own can differ by 2 eV. An insulator that is grown on a sheet may meet it quite differently, and its screening of the sheet's gap isn't included.", "A stack has a gap if r²SCAN gives it over 0.3 eV at its one k-point. The others are averaged in, and the mean is unsound if they are the majority.", "By our own rule, a cell is partly crystallised if its cations' strongest Bragg peak is over half a perfect crystal's. Glassy ones have 0.15 to 0.4 of it, and some lie between.", "The hybrid's gaps of these glasses can miss those of real films by about 2 eV either way. Silica's is 9.9 eV against a measured 8.9 (Afanas'ev and Stesmans, 2000).", "The quick quench leaves defects in some films, such as molecules of water, or silicon with under four anions."], "this_stack": {"electron_barrier_ev": 0.556, "hole_barrier_ev": 2.762, "r2scan_gap_at_one_k_point_ev": 2.014}, "mean_of_all_stacks": {"electron_barrier_ev": -0.02, "hole_barrier_ev": 3.338, "percent_with_a_gap": 100.0}, "partly_crystallised": false, "strongest_bragg_peak_of_the_cations": 0.217, "closest_pair_across_without_hydrogen": {"atoms": "S–O", "angstrom": 2.98}, "hydrogens_on_no_anion": 0, "oxygens_with_two_or_more_hydrogens": 2, "quench_ps": 13.8, "structure_from_learned_potential": {"lattice_angstrom": [[10.97, 0.0, 0.0], [-5.485, 9.5, 0.0], [0.0, 0.0, 26.421]], "sites_fractional": [["W", 0.1752, 0.6757, 0.0576], ["S", 0.8418, 0.3425, 0.9981], ["S", 0.8428, 0.343, 0.1162], ["W", 0.3425, 0.0102, 0.0576], ["S", 0.0083, 0.6755, 0.9985], ["S", 0.0088, 0.677, 0.1164], ["W", 0.1765, 0.1758, 0.056], ["S", 0.8422, 0.8425, 0.9976], ["S", 0.8424, 0.843, 0.116], ["W", 0.3425, 0.509, 0.0569], ["S", 0.0086, 0.176, 0.9976], ["S", 0.0102, 0.1767, 0.1149], ["W", 0.5099, 0.8423, 0.0577], ["S", 0.1759, 0.5098, 0.9981], ["S", 0.1755, 0.5091, 0.1159], ["W", 0.5092, 0.3424, 0.0567], ["S", 0.1761, 0.008, 0.9976], ["S", 0.1752, 0.0104, 0.1156], ["W", 0.6752, 0.6755, 0.0569], ["S", 0.3429, 0.3432, 0.9972], ["S", 0.3418, 0.3415, 0.1152], ["W", 0.8419, 0.0087, 0.0567], ["S", 0.5086, 0.6761, 0.998], ["S", 0.5082, 0.6746, 0.1163], ["W", 0.6752, 0.1758, 0.0573], ["S", 0.344, 0.8437, 0.9997], ["S", 0.3417, 0.8428, 0.1167], ["W", 0.8414, 0.5089, 0.0573], ["S", 0.5085, 0.1749, 0.998], ["S", 0.5086, 0.1765, 0.1165], ["W", 0.0089, 0.8429, 0.057], ["S", 0.6757, 0.5094, 0.9978], ["S", 0.6748, 0.5093, 0.1162], ["W", 0.0087, 0.3433, 0.0568], ["S", 0.6751, 0.0089, 0.9983], ["S", 0.6767, 0.0097, 0.1164], ["O", 0.4642, 0.3529, 0.5013], ["Nb", 0.1387, 0.9088, 0.6043], ["Nb", 0.2264, 0.7219, 0.5357], ["Nb", 0.0984, 0.9373, 0.4797], ["Nb", 0.6666, 0.5003, 0.729], ["Nb", 0.5983, 0.4789, 0.3618], ["O", 0.2338, 0.9543, 0.4237], ["O", 0.7867, 0.4513, 0.768], ["O", 0.3624, 0.7977, 0.48], ["Nb", 0.1983, 0.0443, 0.261], ["O", 0.544, 0.1057, 0.4847], ["O", 0.0057, 0.6211, 0.8393], ["O", 0.6565, 0.0876, 0.6904], ["Nb", 0.1872, 0.7999, 0.8284], ["O", 0.827, 0.6461, 0.6889], ["O", 0.6923, 0.7436, 0.8705], ["O", 0.2452, 0.1919, 0.3897], ["O", 0.7864, 0.4507, 0.4679], ["O", 0.4694, 0.3646, 0.3119], ["Nb", 0.8747, 0.7905, 0.3178], ["Nb", 0.9824, 0.5305, 0.7759], ["O", 0.8115, 0.8865, 0.3647], ["Ga", 0.0162, 0.3322, 0.437], ["O", 0.6582, 0.6379, 0.7676], ["O", 0.4991, 0.2596, 0.4131], ["O", 0.6107, 0.8655, 0.7841], ["O", 0.309, 0.2258, 0.2342], ["Nb", 0.1971, 0.2658, 0.6001], ["O", 0.2119, 0.1311, 0.4875], ["O", 0.0325, 0.2134, 0.5631], ["Nb", 0.2968, 0.9527, 0.7064], ["Nb", 0.3228, 0.3182, 0.4471], ["O", 0.3464, 0.4451, 0.5922], ["O", 0.0705, 0.5622, 0.5152], ["O", 0.9647, 0.6975, 0.3471], ["O", 0.5369, 0.8499, 0.6345], ["O", 0.4972, 0.4199, 0.6935], ["Nb", 0.4367, 0.6405, 0.6288], ["Nb", 0.126, 0.4086, 0.7062], ["O", 0.9443, 0.9482, 0.4547], ["O", 0.9025, 0.9955, 0.8248], ["O", 0.3413, 0.6856, 0.5752], ["O", 0.0532, 0.9947, 0.3191], ["Nb", 0.7394, 0.8152, 0.8043], ["O", 0.7428, 0.6488, 0.4131], ["O", 0.1977, 0.3773, 0.4595], ["O", 0.3288, 0.0565, 0.3151], ["O", 0.4184, 0.8911, 0.7273], ["O", 0.9487, 0.8792, 0.629], ["O", 0.7699, 0.8946, 0.7073], ["O", 0.8838, 0.8053, 0.2509], ["Nb", 0.3267, 0.3884, 0.2755], ["O", 0.6122, 0.664, 0.6057], ["Nb", 0.0762, 0.0071, 0.8056], ["O", 0.3811, 0.8756, 0.8416], ["O", 0.9214, 0.4246, 0.6013], ["O", 0.231, 0.9003, 0.5359], ["O", 0.0136, 0.5362, 0.699], ["O", 0.7376, 0.144, 0.5869], ["O", 0.7169, 0.9943, 0.4831], ["O", 0.5162, 0.3683, 0.7847], ["O", 0.0106, 0.7335, 0.4529], ["Nb", 0.5294, 0.9367, 0.4519], ["O", 0.7217, 0.7285, 0.504], ["Nb", 0.5996, 0.3004, 0.4902], ["Nb", 0.3583, 0.2992, 0.7485], ["O", 0.0234, 0.0486, 0.2232], ["Nb", 0.7713, 0.2412, 0.6524], ["O", 0.2271, 0.1909, 0.8048], ["Nb", 0.7838, 0.7535, 0.5684], ["O", 0.8976, 0.2796, 0.4947], ["O", 0.7361, 0.387, 0.6693], ["O", 0.8286, 0.61, 0.5864], ["O", 0.0606, 0.0428, 0.7287], ["O", 0.0323, 0.3947, 0.7752], ["O", 0.1092, 0.911, 0.8595], ["Nb", 0.8341, 0.1043, 0.5399], ["O", 0.6864, 0.3319, 0.5509], ["Nb", 0.9288, 0.8736, 0.7019], ["O", 0.1616, 0.2702, 0.6674], ["O", 0.9627, 0.1864, 0.3948], ["O", 0.394, 0.569, 0.3052], ["O", 0.9169, 0.8106, 0.7739], ["O", 0.1966, 0.7109, 0.902], ["Nb", 0.5772, 0.8757, 0.7039], ["Ga", 0.0727, 0.1487, 0.357], ["O", 0.1014, 0.8408, 0.6821], ["O", 0.313, 0.4654, 0.2108], ["Ga", 0.8834, 0.4249, 0.5289], ["O", 0.4916, 0.9991, 0.3903], ["Nb", 0.7516, 0.8161, 0.4317], ["O", 0.0007, 0.868, 0.5437], ["O", 0.2398, 0.5458, 0.6619], ["O", 0.1011, 0.7061, 0.6013], ["O", 0.0135, 0.4876, 0.4103], ["O", 0.2248, 0.112, 0.5975], ["O", 0.9354, 0.2687, 0.6805], ["O", 0.1716, 0.6997, 0.7681], ["O", 0.6798, 0.6325, 0.3172], ["O", 0.3594, 0.1436, 0.7132], ["Nb", 0.9295, 0.5739, 0.6393], ["O", 0.743, 0.4407, 0.3682], ["Nb", 0.3721, 0.0825, 0.3831], ["O", 0.5742, 0.8027, 0.4216], ["O", 0.2024, 0.9201, 0.2224], ["O", 0.2075, 0.9397, 0.7751], ["O", 0.4594, 0.475, 0.4087], ["O", 0.1571, 0.2858, 0.3056], ["O", 0.807, 0.9426, 0.5705], ["O", 0.271, 0.4148, 0.747], ["O", 0.3212, 0.9595, 0.6351], ["Nb", 0.9148, 0.5812, 0.4091], ["O", 0.4864, 0.6749, 0.6992], ["H", 0.3282, 0.5595, 0.2131], ["H", 0.9472, 0.9436, 0.2266], ["H", 0.4812, 0.6528, 0.3133], ["H", 0.0321, 0.0844, 0.1893], ["H", 0.7412, 0.786, 0.9015], ["H", 0.1101, 0.6671, 0.9215], ["H", 0.4546, 0.8757, 0.8209], ["H", 0.2738, 0.7679, 0.925]]}, "structure_after_r2scan": {"lattice_angstrom": [[10.97, 0.0, 0.0], [-5.485, 9.5, 0.0], [0.0, 0.0, 26.421]], "sites_fractional": [["W", 0.1826, 0.7096, 0.0644], ["S", 0.8494, 0.3764, 0.005], ["S", 0.8494, 0.3762, 0.1239], ["W", 0.3497, 0.0438, 0.0642], ["S", 0.015, 0.7088, 0.0053], ["S", 0.0164, 0.7104, 0.124], ["W", 0.184, 0.2101, 0.0633], ["S", 0.8491, 0.8759, 0.0047], ["S", 0.8495, 0.876, 0.1233], ["W", 0.3497, 0.5426, 0.0641], ["S", 0.016, 0.2103, 0.0046], ["S", 0.0174, 0.2101, 0.1228], ["W", 0.5172, 0.8761, 0.0644], ["S", 0.1826, 0.5427, 0.005], ["S", 0.1832, 0.5436, 0.1235], ["W", 0.5162, 0.3761, 0.0638], ["S", 0.1833, 0.0426, 0.0042], ["S", 0.1831, 0.0442, 0.1229], ["W", 0.6826, 0.7091, 0.0643], ["S", 0.3505, 0.3771, 0.0041], ["S", 0.3498, 0.3756, 0.123], ["W", 0.8494, 0.0428, 0.0639], ["S", 0.5165, 0.7095, 0.0048], ["S", 0.5158, 0.7088, 0.1239], ["W", 0.6828, 0.2094, 0.0643], ["S", 0.3508, 0.8772, 0.0056], ["S", 0.35, 0.8767, 0.1236], ["W", 0.8493, 0.5428, 0.0646], ["S", 0.5166, 0.2096, 0.0047], ["S", 0.5161, 0.2099, 0.1237], ["W", 0.0166, 0.8768, 0.0641], ["S", 0.6834, 0.5431, 0.0048], ["S", 0.6821, 0.5424, 0.1238], ["W", 0.0162, 0.377, 0.0643], ["S", 0.6829, 0.0429, 0.0048], ["S", 0.6835, 0.0429, 0.1237], ["O", 0.4665, 0.3442, 0.5009], ["Nb", 0.1441, 0.8949, 0.6031], ["Nb", 0.2176, 0.7052, 0.5313], ["Nb", 0.1045, 0.9435, 0.48], ["Nb", 0.669, 0.4739, 0.7274], ["Nb", 0.6024, 0.4846, 0.3629], ["O", 0.2438, 0.9628, 0.4286], ["O", 0.8063, 0.4399, 0.7641], ["O", 0.3537, 0.7892, 0.4741], ["Nb", 0.196, 0.0625, 0.2645], ["O", 0.5502, 0.0969, 0.479], ["O", 0.0261, 0.5994, 0.8338], ["O", 0.6399, 0.0583, 0.6837], ["Nb", 0.1784, 0.7884, 0.8273], ["O", 0.8246, 0.6297, 0.6859], ["O", 0.6953, 0.7353, 0.8651], ["O", 0.2407, 0.1889, 0.3974], ["O", 0.7847, 0.4542, 0.4701], ["O", 0.4669, 0.3718, 0.3147], ["Nb", 0.8809, 0.7915, 0.3192], ["Nb", 0.0018, 0.5167, 0.7667], ["O", 0.8126, 0.8934, 0.363], ["Ga", 0.0119, 0.3323, 0.4416], ["O", 0.6616, 0.6169, 0.7636], ["O", 0.5066, 0.2644, 0.4116], ["O", 0.605, 0.8385, 0.7768], ["O", 0.3051, 0.2433, 0.2368], ["Nb", 0.1933, 0.2369, 0.5764], ["O", 0.2108, 0.1384, 0.5013], ["O", 0.0176, 0.1777, 0.5422], ["Nb", 0.2817, 0.9007, 0.7083], ["Nb", 0.3278, 0.3264, 0.4493], ["O", 0.3372, 0.4197, 0.5808], ["O", 0.0646, 0.5398, 0.5127], ["O", 0.9707, 0.6985, 0.3491], ["O", 0.5291, 0.8242, 0.6266], ["O", 0.5008, 0.3902, 0.69], ["Nb", 0.4339, 0.6166, 0.6195], ["Nb", 0.12, 0.3743, 0.6908], ["O", 0.956, 0.9501, 0.4497], ["O", 0.8999, 0.9866, 0.8151], ["O", 0.3353, 0.6645, 0.5661], ["O", 0.0557, 0.9948, 0.3249], ["Nb", 0.739, 0.7981, 0.798], ["O", 0.7502, 0.6576, 0.4116], ["O", 0.1971, 0.3784, 0.4636], ["O", 0.3314, 0.0753, 0.3172], ["O", 0.4111, 0.8449, 0.7227], ["O", 0.9453, 0.8568, 0.6253], ["O", 0.7702, 0.8755, 0.7023], ["O", 0.8992, 0.8112, 0.2532], ["Nb", 0.3198, 0.3973, 0.282], ["O", 0.6075, 0.6363, 0.5969], ["Nb", 0.0769, 0.0016, 0.8005], ["O", 0.3706, 0.8495, 0.8352], ["O", 0.9139, 0.4059, 0.6006], ["O", 0.2351, 0.893, 0.5365], ["O", 0.0208, 0.5216, 0.6913], ["O", 0.7329, 0.1294, 0.5834], ["O", 0.7125, 0.9717, 0.4761], ["O", 0.527, 0.3365, 0.7792], ["O", 0.0214, 0.7343, 0.4556], ["Nb", 0.5201, 0.9238, 0.4458], ["O", 0.7307, 0.7293, 0.4997], ["Nb", 0.6029, 0.293, 0.4889], ["Nb", 0.366, 0.2578, 0.7411], ["O", 0.0141, 0.0632, 0.2302], ["Nb", 0.7562, 0.22, 0.6489], ["O", 0.2335, 0.1814, 0.8009], ["Nb", 0.7864, 0.7445, 0.5643], ["O", 0.8732, 0.2672, 0.4932], ["O", 0.733, 0.3747, 0.6677], ["O", 0.831, 0.594, 0.58], ["O", 0.0694, 0.0292, 0.7225], ["O", 0.0656, 0.3919, 0.7647], ["O", 0.0989, 0.8986, 0.8557], ["Nb", 0.822, 0.0849, 0.5342], ["O", 0.6734, 0.3141, 0.5516], ["Nb", 0.9304, 0.8559, 0.6982], ["O", 0.1138, 0.2474, 0.6364], ["O", 0.9581, 0.1851, 0.3999], ["O", 0.3805, 0.5654, 0.3194], ["O", 0.9208, 0.798, 0.7703], ["O", 0.1897, 0.7276, 0.9064], ["Nb", 0.5754, 0.8489, 0.696], ["Ga", 0.0655, 0.1412, 0.3636], ["O", 0.0894, 0.8077, 0.6787], ["O", 0.2972, 0.4854, 0.2221], ["Ga", 0.8756, 0.4172, 0.5307], ["O", 0.4842, 0.9914, 0.3853], ["Nb", 0.7512, 0.8239, 0.4287], ["O", 0.0025, 0.8633, 0.5412], ["O", 0.2432, 0.5266, 0.6534], ["O", 0.0978, 0.6882, 0.5959], ["O", 0.0105, 0.4849, 0.4112], ["O", 0.2244, 0.0934, 0.6032], ["O", 0.9121, 0.2443, 0.6816], ["O", 0.1667, 0.7067, 0.7582], ["O", 0.6855, 0.6338, 0.3166], ["O", 0.3679, 0.1028, 0.7119], ["Nb", 0.9248, 0.5629, 0.6364], ["O", 0.7457, 0.4456, 0.3688], ["Nb", 0.3768, 0.088, 0.384], ["O", 0.5672, 0.7944, 0.4133], ["O", 0.2034, 0.9417, 0.2255], ["O", 0.2085, 0.9326, 0.7746], ["O", 0.4626, 0.4797, 0.4124], ["O", 0.1533, 0.2775, 0.3119], ["O", 0.7924, 0.9242, 0.5697], ["O", 0.2525, 0.3422, 0.7225], ["O", 0.3155, 0.9253, 0.6371], ["Nb", 0.9177, 0.5844, 0.4111], ["O", 0.4921, 0.6484, 0.6896], ["H", 0.3044, 0.5756, 0.2286], ["H", 0.946, 0.9583, 0.2284], ["H", 0.4549, 0.6535, 0.3328], ["H", 0.0192, 0.1102, 0.1985], ["H", 0.7549, 0.7593, 0.8945], ["H", 0.1024, 0.6728, 0.9248], ["H", 0.4419, 0.8418, 0.8156], ["H", 0.2601, 0.7922, 0.9302]]}, "definitions": "The barrier for holes is the channel's valence edge less the insulator's, and that for electrons is the insulator's conduction edge less the channel's. By our own rule, the glass's valence edge passes over one filled level for every 20 anions, which in oxides usually puts it 0.2 to 0.7 eV under the highest, and with nitrogen can put it further. Its conduction edge passes over up to as many empty levels that are spread over fewer than ten atoms.", "run_times": ["r²SCAN and HSE06 on the channel in our DFT code, 2 runs (3 to 12 atoms): 22 to 28 s each on 16 vCPUs (AMD EPYC, Intel Xeon).", "melt, quench and vibrations of the glass with PET-MAD, 6 runs (102 atoms): 2,081 to 2,597 s each on 4 vCPUs (AMD EPYC).", "r²SCAN relaxation of the glass in our DFT code, 6 runs (102 atoms): 242 to 1,016 s each on 16 vCPUs (AMD EPYC, Intel Xeon).", "levels of the glass in our DFT code, once with HSE06 and twice with dielectric-dependent PBE0, 6 runs (102 atoms): 358 to 429 s each on 16 vCPUs (AMD EPYC).", "melt and quench of the film with PET-MAD, 16 runs (121 atoms): 772 to 2,103 s each on 4 vCPUs (AMD EPYC, Intel Xeon).", "relaxation of the sheet on the film with PET-MAD and D3, 16 runs (157 atoms): 383 to 589 s each on 4 vCPUs (AMD EPYC, Intel Xeon).", "r²SCAN+rVV10 relaxation of the stack in our DFT code, 16 runs (157 atoms): 59 to 190 s each on 16 vCPUs (AMD EPYC, Intel Xeon)."]}